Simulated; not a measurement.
{"material": "amorphous Si₈₄Zr₁₆ oxynitride with 7% N", "family": "silicate glasses and oxynitrides", "design": {"base": "Si", "second": "Zr", "second_percent": 16, "third": null, "third_percent": 0, "fourth": null, "fourth_percent": 0, "nitrogen": 7}, "nominal_atomic_percent": {"N": 4.61, "O": 61.29, "Si": 28.65, "Zr": 5.46}, "method": "One cell of this glass, which learned potentials quenched from the melt and DFT then relaxed. One cell's values scatter about the glass's. Springs kept the hot anions from pairing. So fast a quench leaves more disorder than a real glass has, and the composition may really crystallise or unmix. VASP then calculated the cells in r²SCAN+rVV10 at one k-point, without spin. A cell counts as relaxed if no force is over 0.15 eV/Å. A learned potential proposes how the ions follow a strain or a field, and directions in which it slides are pinned. That can leave one cell's modulus a fifth too high. The moduli are Voigt's averages, an upper bound. Neighbours are counted within 1.32 times the cation's usual distance to its three nearest anions, and their means are over the cations. The mean bond length averages each kind of bond's median. The formation energy is from the elements' crystals and molecules, whose runs had their own cutoff and k-meshes, with no correction. The electrons' responses are plain r²SCAN's. The spectrum is of independent electrons on a finer mesh, with the empty bands raised by HSE06's shift. Tauc's line is fitted where α is 30,000 to 200,000 per cm, and no gap is given where it ends well below the cells' lowest transitions. The index is at 633 nm, from ε∞ in a finite field, with that spectrum's dispersion.", "check_against_measurements": {"summary": "Against measurements on dense films and bulk glasses of oxides and oxynitrides, this method's mean error, and its root-mean-square error in a change, were: density 1% low and 5% (45 cases); Young's modulus 18% low and 21% (29 cases); index 1% high and 3% (34 cases); dielectric constant κ 3% low and 37% (76 cases); Tauc gap 13% low and 23% (31 cases, and 1 with no value). Over amorphous materials of all sorts, they were 1% high and 2% for 50 bond lengths, and 1% high and 13% for 53 coordination numbers. No formation energy or thermal conductivity was compared.", "properties": {"density": {"bar": "met", "least_change_taken_as_resolved": "12%"}, "Young's modulus": {"bar": "missed, with an error in a change of 21% (23% among films), against a bar of 11% and 64% for predicting no change", "least_change_taken_as_resolved": "26%"}, "refractive index": {"bar": "missed, with an error in a change of 4.1% among films, against a bar of 3.5% and 19% for predicting no change", "least_change_taken_as_resolved": "7%"}, "dielectric constant κ": {"bar": "missed, with an error in a change of 37% (45% among films), against a bar of 15% and 90% for predicting no change", "least_change_taken_as_resolved": "57%"}, "Tauc gap": {"bar": "missed, with an error in a change of 23%, against a bar of 9% and 39% for predicting no change", "least_change_taken_as_resolved": "26%"}, "mean bond length": {"bar": "missed, with an error in a change of 2.7% among films, against a bar of 2% and 22% for predicting no change", "least_change_taken_as_resolved": "4%"}, "mean coordination number": {"bar": "missed, with an error in a change of 13% (15% among films), against a bar of 10% and 69% for predicting no change", "least_change_taken_as_resolved": "17%"}}}, "atoms_in_the_cell": {"N": 6, "O": 63, "Si": 30, "Zr": 6}, "density_g_per_cm3": 2.617, "youngs_modulus_gpa": 71.078, "mean_coordination": 4.139, "mean_bond_length_angstrom": 1.712, "formation_energy_ev_per_atom": -2.852, "bulk_modulus_gpa": 43.64, "shear_modulus_gpa": 28.928, "failures": [], "structure_from_the_learned_potential": {"cubic_cell_side_angstrom": 11.64, "positions_angstrom": {"N": [[0.144, 1.473, 5.197], [5.559, 0.46, 4.365], [4.568, 5.71, 10.063], [6.578, 2.462, 5.398], [1.508, 3.482, 3.694], [1.918, 9.958, 8.046]], "O": [[5.541, 3.153, 2.948], [9.847, 8.67, 10.007], [3.047, 5.114, 5.287], [11.025, 2.544, 10.435], [10.978, 2.191, 2.815], [0.043, 1.965, 7.911], [8.839, 10.983, 11.186], [8.966, 3.476, 6.15], [5.525, 10.375, 0.493], [8.692, 6.806, 8.383], [1.671, 6.208, 7.337], [1.496, 10.176, 5.452], [2.89, 10.572, 1.049], [1.778, 3.193, 6.343], [9.648, 10.297, 4.498], [6.959, 7.051, 6.308], [0.851, 8.173, 1.091], [0.984, 10.138, 2.83], [1.152, 9.288, 10.302], [2.962, 6.492, 0.54], [3.395, 10.829, 3.588], [9.151, 1.035, 1.503], [8.145, 8.165, 3.862], [10.502, 8.571, 2.741], [8.576, 2.852, 3.447], [10.848, 10.802, 6.86], [0.658, 4.967, 9.655], [11.269, 7.168, 8.586], [3.002, 8.383, 2.485], [4.299, 6.8, 6.704], [8.579, 10.389, 8.686], [9.005, 8.616, 6.54], [5.283, 5.058, 0.944], [6.448, 8.203, 1.674], [3.838, 2.574, 4.836], [5.389, 9.288, 4.339], [3.386, 4.515, 2.459], [4.255, 0.924, 11.633], [8.482, 0.931, 5.338], [3.564, 4.532, 7.836], [3.981, 10.582, 6.144], [5.79, 7.688, 8.635], [5.583, 5.823, 3.434], [9.95, 5.973, 10.645], [5.003, 3.049, 9.358], [8.54, 10.194, 2.108], [9.655, 3.648, 1.031], [11.33, 0.013, 9.589], [10.871, 10.51, 1.011], [1.494, 6.185, 2.712], [1.797, 1.612, 9.825], [9.356, 6.063, 5.853], [10.9, 4.144, 4.732], [6.056, 5.171, 7.901], [0.859, 4.283, 1.108], [11.054, 4.816, 7.335], [3.637, 10.437, 10.206], [6.854, 11.154, 6.574], [5.025, 8.036, 11.199], [3.205, 3.905, 11.433], [2.159, 0.679, 6.856], [7.379, 8.93, 10.827], [3.265, 7.981, 9.327]], "Si": [[4.998, 4.639, 2.495], [8.584, 9.766, 10.168], [0.425, 5.718, 8.269], [3.1, 5.686, 6.801], [9.534, 2.502, 2.126], [9.15, 9.272, 3.316], [0.211, 1.556, 9.483], [11.597, 9.305, 1.812], [9.352, 11.151, 1.058], [6.788, 0.723, 5.533], [8.243, 2.588, 5.015], [4.618, 10.678, 4.642], [2.449, 10.725, 6.662], [10.108, 4.638, 6.047], [3.979, 5.312, 11.616], [4.86, 4.548, 8.822], [2.097, 7.266, 1.677], [5.784, 6.684, 7.359], [8.549, 7.106, 6.777], [6.164, 8.907, 0.266], [2.562, 9.423, 9.509], [2.595, 3.589, 4.995], [9.882, 7.057, 9.489], [4.68, 7.377, 9.786], [1.754, 4.581, 2.419], [4.088, 10.977, 0.033], [5.301, 2.222, 4.268], [1.019, 1.803, 6.648], [2.614, 9.972, 2.51], [0.02, 2.818, 4.131]], "Zr": [[11.09, 4.326, 11.298], [8.794, 10.526, 6.707], [6.254, 7.715, 3.54], [11.514, 11.079, 4.958], [3.512, 2.277, 10.447], [11.593, 9.897, 8.843]]}}, "structure_relaxed_by_dft": {"cubic_cell_side_angstrom": 11.634, "positions_angstrom": {"N": [[0.134, 1.479, 5.205], [5.553, 0.47, 4.359], [4.567, 5.695, 10.051], [6.593, 2.465, 5.386], [1.521, 3.463, 3.685], [1.922, 9.954, 8.041]], "O": [[5.539, 3.141, 2.933], [9.828, 8.669, 9.999], [3.027, 5.126, 5.273], [11.012, 2.545, 10.441], [10.972, 2.195, 2.812], [0.035, 1.976, 7.916], [8.831, 10.984, 11.18], [8.991, 3.472, 6.158], [5.51, 10.356, 0.515], [8.687, 6.795, 8.373], [1.675, 6.231, 7.336], [1.497, 10.175, 5.442], [2.872, 10.563, 1.04], [1.768, 3.203, 6.342], [9.653, 10.283, 4.488], [6.961, 7.062, 6.295], [0.85, 8.161, 1.077], [0.979, 10.115, 2.83], [1.15, 9.286, 10.289], [2.962, 6.48, 0.532], [3.392, 10.822, 3.579], [9.139, 1.042, 1.512], [8.143, 8.158, 3.881], [10.483, 8.549, 2.712], [8.583, 2.875, 3.449], [10.841, 10.795, 6.862], [0.675, 4.972, 9.657], [11.263, 7.174, 8.589], [3.002, 8.371, 2.478], [4.302, 6.81, 6.681], [8.527, 10.371, 8.684], [9.041, 8.609, 6.548], [5.285, 5.059, 0.945], [6.432, 8.18, 1.705], [3.85, 2.589, 4.856], [5.398, 9.296, 4.349], [3.39, 4.517, 2.461], [4.257, 0.927, 0.01], [8.5, 0.938, 5.332], [3.561, 4.541, 7.812], [3.98, 10.602, 6.14], [5.789, 7.686, 8.628], [5.585, 5.799, 3.459], [9.94, 5.979, 10.647], [4.992, 3.033, 9.33], [8.524, 10.188, 2.109], [9.649, 3.662, 1.033], [11.308, 0.007, 9.584], [10.861, 10.514, 1.017], [1.492, 6.177, 2.71], [1.789, 1.6, 9.821], [9.352, 6.059, 5.84], [10.913, 4.155, 4.723], [6.049, 5.17, 7.877], [0.859, 4.277, 1.104], [11.057, 4.829, 7.336], [3.645, 10.432, 10.199], [6.857, 11.148, 6.544], [5.023, 8.017, 11.201], [3.207, 3.882, 11.438], [2.143, 0.684, 6.86], [7.38, 8.914, 10.859], [3.262, 7.97, 9.324]], "Si": [[5.002, 4.633, 2.495], [8.562, 9.761, 10.173], [0.436, 5.728, 8.271], [3.096, 5.704, 6.783], [9.529, 2.51, 2.125], [9.143, 9.26, 3.309], [0.198, 1.551, 9.486], [11.588, 9.295, 1.8], [9.339, 11.153, 1.062], [6.802, 0.728, 5.505], [8.255, 2.6, 5.016], [4.616, 10.684, 4.635], [2.445, 10.726, 6.657], [10.123, 4.642, 6.042], [3.98, 5.298, 11.606], [4.855, 4.539, 8.802], [2.095, 7.255, 1.668], [5.783, 6.689, 7.345], [8.554, 7.107, 6.766], [6.152, 8.884, 0.294], [2.569, 9.417, 9.499], [2.595, 3.592, 4.994], [9.871, 7.059, 9.485], [4.679, 7.366, 9.785], [1.757, 4.572, 2.416], [4.083, 10.969, 0.038], [5.304, 2.228, 4.269], [1.007, 1.812, 6.65], [2.608, 9.961, 2.506], [0.026, 2.813, 4.128]], "Zr": [[11.081, 4.332, 11.296], [8.784, 10.522, 6.713], [6.251, 7.699, 3.578], [11.508, 11.078, 4.959], [3.514, 2.263, 10.438], [11.585, 9.882, 8.837]]}}, "run_times": ["melt and quench on the learned potential PET-MAD-S 1.6 (with VASP's single points, to correct its pressure), 6 runs (97 to 105 atoms): 2,674 to 5,400 s each on 4 vCPUs (AMD EPYC, Intel Xeon).", "r²SCAN+rVV10 relaxation in VASP, 6 runs (97 to 105 atoms): 211 to 771 s each on 16 vCPUs (AMD EPYC, Intel Xeon).", "r²SCAN response to a field in VASP, 4 runs (97 to 102 atoms): 866 to 2,242 s each on 16 vCPUs (AMD EPYC).", "r²SCAN response to a field in VASP (again, by damped steps, as the Born charges had missed their sum rule), 3 runs (97 atoms): 1,532 to 2,454 s each on 16 vCPUs (AMD EPYC, Intel Xeon).", "r²SCAN+rVV10 force constants in VASP, 4 runs (97 to 102 atoms): 476 to 696 s each on 16 vCPUs (AMD EPYC).", "r²SCAN+rVV10 elastic constants in VASP, 6 runs (97 to 105 atoms): 526 to 1,391 s each on 16 vCPUs (AMD EPYC, Intel Xeon).", "HSE06 levels in VASP, 4 runs (97 to 102 atoms): 143 to 229 s each on 16 vCPUs (AMD EPYC, Intel Xeon).", "r²SCAN optical spectrum in VASP, 4 runs (97 to 102 atoms): 311 to 644 s each on 16 vCPUs (AMD EPYC)."]}